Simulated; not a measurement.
{"formula": "Ba2CaFeO6", "space_group": "Fm-3m", "property": "magnetic ordering temperature, exchange couplings and magnons", "method": {"name": "r²SCAN linear response, with a classical Monte Carlo", "program": "The DFT code and UppASD 6.0.2"}, "notes": ["The spins are turned slightly, with all the electrons free to relax, and the energy is mapped on E = −Σ J e·e over pairs of unit vectors, so a positive J favours parallel spins.", "The response leaves out the U with which the crystal was relaxed.", "The Curie–Weiss temperature is much rougher than an ordering temperature, and can have the wrong sign where couplings compete.", "A coupling's neighbours are the number of such pairs that an atom of its first site has, on average.", "The remaining notes are on the crystal's structure and ground state.", "r²SCAN+U can choose the wrong magnetic order, or give one to a crystal that really has none."], "caution": "Some of these results are doubtful; see the notes after them.", "structure": {"cell": {"a": 8.237}, "sites": [["Ba", "8c", 0.25, 0.25, 0.25], ["Ca", "4a", 0, 0, 0], ["Fe", "4b", 0.5, 0.5, 0.5], ["O", "24e", 0.2753, 0, 0]], "relaxed_in": "r²SCAN+U (U = 2.5 eV on Fe)", "starting_structure": "a calculated one from the Open Quantum Materials Database"}, "values": {"curie_temperature_K": 151, "mean_field_temperature_K": 173, "curie_weiss_temperature_K": 173, "model_keeps_the_order": true, "magnon_bandwidth_meV": 27, "spin_wave_stiffness_meV_Å2": 200, "exchange_stiffness_pJ_per_m": 2.3, "mean_spins_with_what_they_induce_μB": {"Fe": 4.0}, "chief_couplings": [{"pair": "Fe–Fe", "distance_Å": 5.82, "neighbours": 12, "J_meV": 2.7}, {"pair": "Fe–Fe", "distance_Å": 8.24, "neighbours": 6, "J_meV": 0.78}, {"pair": "Fe–Fe", "distance_Å": 10.09, "neighbours": 24, "J_meV": 0.16}, {"pair": "Fe–Fe", "distance_Å": 11.65, "neighbours": 12, "J_meV": 0.19}]}, "ground_state": {"method": "r²SCAN+U", "program": "dft", "energy_above_hull_meV_per_atom": 76, "magnetic_order": "ferromagnetic"}, "notes_on_the_results": {"notes": ["An oxide or a halide without a gap is often a false metal, whose couplings can be far from the real crystal's.", "In this calculation it is a metal. The moment on O (0.25 μB) counts as induced, and not as a spin. Induced moments are by Hirshfeld's partitioning.", "All of one atom's couplings add up to: Fe +44.6 meV. The model fades them out between 12 and 24 Å, and each sum is of the faded ones, though the chief couplings are given whole.", "In the model this order is stable against every small turn, so no spiral, canting or other order lies lower.", "The magnons are from linear spin-wave theory without anisotropy. The higher magnons would be broadened by the electrons' spin flips.", "The response is on a k-mesh of 729 points, with a smearing of 0.1 eV.", "A metal's distant couplings converge slowly. In our test on 142 metals of up to 16 atoms, by the force theorem, a k-mesh 1.5 times as fine, with the couplings faded out by 36 Å, changed the mean-field temperature by a median 1%. It changed those stiffnesses and magnon speeds that we would give as values by a median 3%, and one in ten by over 14%, and it reversed the order's stability against small turns in 9 of the metals.", "The remaining notes are on the crystal's structure and ground state.", "The Fe ions lie on a symmetry axis and, by a rough count from the net moment, may have their d level partly filled. Uniform strains that split it led to no clearly lower state, but no run started from a Jahn–Teller distortion that alternates from ion to ion. So r²SCAN+U could have missed a gap that needs such a distortion, or an order of the orbitals or charges.", "The crystal comes out as a metal with its U, which suits insulators: a U favours moments, and an order of charges or orbitals that would open a gap can be missed."]}, "run_times": {"this_property": ["r²SCAN single point (10 atoms, 5×5×5 k-mesh, spin-polarised, light settings): 7 s on 4 vCPUs (AMD EPYC).", "r²SCAN single point with exchange couplings (10 atoms, 9×9×9 k-mesh, spin-polarised): 9.7 min on 4 vCPUs (Intel Xeon).", "UppASD, classical Heisenberg Monte Carlo temperature scan with the model's ground state and spin waves (1 spin and 190 couplings per cell, supercells of some thousands of spins): 3.0 min on 2 vCPUs (AMD EPYC).", "Together these used 45 vCPU-minutes."]}}